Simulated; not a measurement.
{"material": "amorphous Ti₀.₆Ge₀.₄O₂ on GaN", "family": "amorphous insulators on GaN and silicon carbide", "design": {"channel": "GaN", "host": "Ti", "guest": "Ge", "share": 0.4, "nitrogen": 0}, "what": "one periodic stack of amorphous Ti₀.₆Ge₀.₄O₂ and GaN(0001), with two interfaces", "formula": "Ga120Ti23Ge15H18N120O85", "method": "Quenched from the melt with the learned potential PET-MAD, and partly relaxed in r²SCAN with the channel's inner planes held. The barriers use this stack's line-up, HSE06 edges for the channel, and dielectric-dependent PBE0 edges for the vibrating glass. The channel is two mirrored halves, whose backs are capped with hydrogen and face each other across a gap.", "check_against_measurements": {"summary": "Barriers for holes were compared with 18 photoemission values from three groups, mostly of simple oxides on GaN. A change of insulator within one group's values was 0.63 eV off, against 1.03 eV for predicting no change, but among the metal oxides alone it was hardly better than predicting no change. Barriers for electrons failed the same check (1.6 eV off, no better than no change), and oxynitrides, the interface's own dipole and the other properties are unchecked.", "properties": {"barrier for holes": {"bar": "missed, with an error in a change of 0.63 eV, where 0.5 was allowed and predicting no change gives 1.03", "least_change_taken_as_resolved": "0.65 eV"}}, "failed": {"barrier for electrons": "an error in a change of 1.63 eV, against a bar of 0.50 and 1.60 for predicting no change"}}, "known_limit": "Against 12 measured cases on GaN and SiC, ten of this method's conduction edges were within about 0.8 eV, as often high as low. MgO's was about 3 eV too low, and that of an oxide of Al and Ti 1.5 eV too high. So a change in the barrier for electrons between insulators was no better than predicting none.", "caveats": ["By our own rule, a cell is partly crystallised if its cations' strongest Bragg peak is over half a perfect crystal's. Glassy ones have 0.15 to 0.4 of it, and some lie between.", "The hybrid's gaps of these glasses can miss those of real films by about 2 eV either way. Silica's is 9.9 eV against a measured 8.9 (Afanas'ev and Stesmans, 2000), and MgO's barriers on GaN are 2.3 eV for holes and 0.1 for electrons, against a measured 1.2 and 2.8 (Supardan and colleagues, 2019)."], "against_photoemission": "This very pair wasn't compared. In the check's TiO₂ on GaN, the insulator's conduction edge over the channel's valence edge is 0.53 eV above one group's measured value, and the barrier for holes is 0.34 eV above one group's measured value. This design may miss by another amount.", "quench_ps": 14.4, "partly_crystallised": false, "strongest_bragg_peak_of_the_cations": 0.225, "barriers_ev": {"electrons": 1.2, "holes": 1.57}, "r2scan_gap_at_one_k_point_ev": 2.355, "largest_force_left_ev_angstrom": 0.911, "structure_from_learned_potential": {"lattice_angstrom": [[9.567, 5.524, 0.0], [-9.567, 5.524, 0.0], [0.0, 0.0, 46.9]], "sites_fractional": [["Ga", 0.9915, 0.4917, 0.5945], ["Ga", 0.1569, 0.8275, 0.5981], ["Ga", 0.9951, 0.9969, 0.597], ["Ga", 0.1646, 0.3319, 0.5959], ["Ga", 0.3257, 0.6663, 0.5981], ["Ga", 0.3279, 0.1638, 0.6006], ["Ga", 0.5041, 0.5081, 0.6014], ["Ga", 0.6621, 0.8326, 0.5975], ["Ga", 0.5016, 0.0018, 0.6006], ["Ga", 0.6636, 0.3356, 0.599], ["Ga", 0.8331, 0.667, 0.5939], ["Ga", 0.8311, 0.1637, 0.5949], ["N", 0.1595, 0.6632, 0.5833], ["N", 0.3307, 0.9966, 0.587], ["N", 0.1638, 0.1632, 0.5846], ["N", 0.3354, 0.5023, 0.586], ["N", 0.4945, 0.8331, 0.585], ["N", 0.4936, 0.3347, 0.5866], ["N", 0.6634, 0.6681, 0.5838], ["N", 0.8286, 0.9953, 0.5834], ["N", 0.6642, 0.1693, 0.5847], ["N", 0.8277, 0.4966, 0.5827], ["N", 0.9992, 0.8348, 0.5824], ["N", 0.9971, 0.3285, 0.582], ["Ga", 0.1662, 0.6669, 0.5424], ["Ga", 0.3334, 0.9997, 0.5442], ["Ga", 0.1668, 0.1657, 0.543], ["Ga", 0.335, 0.501, 0.5435], ["Ga", 0.4992, 0.8338, 0.5433], ["Ga", 0.4988, 0.3339, 0.5442], ["Ga", 0.6651, 0.6665, 0.5425], ["Ga", 0.8329, 0.9987, 0.5422], ["Ga", 0.6656, 0.1672, 0.543], ["Ga", 0.8321, 0.4988, 0.5419], ["Ga", 0.0008, 0.8339, 0.5418], ["Ga", 0.9998, 0.3326, 0.5414], ["N", 0.0, 0.5, 0.5292], ["N", 0.1667, 0.8333, 0.5292], ["N", 0.0, 0.0, 0.5292], ["N", 0.1667, 0.3333, 0.5292], ["N", 0.3333, 0.6667, 0.5292], ["N", 0.3333, 0.1667, 0.5292], ["N", 0.5, 0.5, 0.5292], ["N", 0.6667, 0.8333, 0.5292], ["N", 0.5, 0.0, 0.5292], ["N", 0.6667, 0.3333, 0.5292], ["N", 0.8333, 0.6667, 0.5292], ["N", 0.8333, 0.1667, 0.5292], ["Ga", 0.0, 0.5, 0.4875], ["Ga", 0.1667, 0.8333, 0.4875], ["Ga", 0.0, 0.0, 0.4875], ["Ga", 0.1667, 0.3333, 0.4875], ["Ga", 0.3333, 0.6667, 0.4875], ["Ga", 0.3333, 0.1667, 0.4875], ["Ga", 0.5, 0.5, 0.4875], ["Ga", 0.6667, 0.8333, 0.4875], ["Ga", 0.5, 0.0, 0.4875], ["Ga", 0.6667, 0.3333, 0.4875], ["Ga", 0.8333, 0.6667, 0.4875], ["Ga", 0.8333, 0.1667, 0.4875], ["N", 0.1667, 0.6667, 0.4738], ["N", 0.3333, 1.0, 0.4738], ["N", 0.1667, 0.1667, 0.4738], ["N", 0.3333, 0.5, 0.4738], ["N", 0.5, 0.8333, 0.4738], ["N", 0.5, 0.3333, 0.4738], ["N", 0.6667, 0.6667, 0.4738], ["N", 0.8333, 1.0, 0.4738], ["N", 0.6667, 0.1667, 0.4738], ["N", 0.8333, 0.5, 0.4738], ["N", 0.0, 0.8333, 0.4738], ["N", 1.0, 0.3333, 0.4738], ["Ga", 0.1667, 0.6667, 0.4321], ["Ga", 0.3333, 1.0, 0.4321], ["Ga", 0.1667, 0.1667, 0.4321], ["Ga", 0.3333, 0.5, 0.4321], ["Ga", 0.5, 0.8333, 0.4321], ["Ga", 0.5, 0.3333, 0.4321], ["Ga", 0.6667, 0.6667, 0.4321], ["Ga", 0.8333, 1.0, 0.4321], ["Ga", 0.6667, 0.1667, 0.4321], ["Ga", 0.8333, 0.5, 0.4321], ["Ga", 0.0, 0.8333, 0.4321], ["Ga", 1.0, 0.3333, 0.4321], ["N", 0.0, 0.5, 0.4185], ["N", 0.1667, 0.8333, 0.4185], ["N", 0.0, 0.0, 0.4185], ["N", 0.1667, 0.3333, 0.4185], ["N", 0.3333, 0.6667, 0.4185], ["N", 0.3333, 0.1667, 0.4185], ["N", 0.5, 0.5, 0.4185], ["N", 0.6667, 0.8333, 0.4185], ["N", 0.5, 0.0, 0.4185], ["N", 0.6667, 0.3333, 0.4185], ["N", 0.8333, 0.6667, 0.4185], ["N", 0.8333, 0.1667, 0.4185], ["Ga", 0.0, 0.5, 0.3767], ["Ga", 0.1667, 0.8333, 0.3767], ["Ga", 0.0, 0.0, 0.3767], ["Ga", 0.1667, 0.3333, 0.3767], ["Ga", 0.3333, 0.6667, 0.3767], ["Ga", 0.3333, 0.1667, 0.3767], ["Ga", 0.5, 0.5, 0.3767], ["Ga", 0.6667, 0.8333, 0.3767], ["Ga", 0.5, 0.0, 0.3767], ["Ga", 0.6667, 0.3333, 0.3767], ["Ga", 0.8333, 0.6667, 0.3767], ["Ga", 0.8333, 0.1667, 0.3767], ["N", 0.1667, 0.6667, 0.3631], ["N", 0.3333, 1.0, 0.3631], ["N", 0.1667, 0.1667, 0.3631], ["N", 0.3333, 0.5, 0.3631], ["N", 0.5, 0.8333, 0.3631], ["N", 0.5, 0.3333, 0.3631], ["N", 0.6667, 0.6667, 0.3631], ["N", 0.8333, 1.0, 0.3631], ["N", 0.6667, 0.1667, 0.3631], ["N", 0.8333, 0.5, 0.3631], ["N", 0.0, 0.8333, 0.3631], ["N", 1.0, 0.3333, 0.3631], ["H", 0.3333, 1.0, 0.3413], ["H", 0.1667, 0.1667, 0.3413], ["H", 0.3333, 0.5, 0.3413], ["H", 0.5, 0.8333, 0.3413], ["H", 0.6667, 0.6667, 0.3413], ["H", 0.6667, 0.1667, 0.3413], ["H", 0.8333, 0.5, 0.3413], ["H", 0.0, 0.8333, 0.3413], ["H", 1.0, 0.3333, 0.3413], ["Ga", 0.9989, 0.4956, 0.9997], ["Ga", 0.166, 0.8327, 0.0067], ["Ga", 0.9989, 0.0019, 0.0011], ["Ga", 0.1697, 0.3323, 0.0002], ["Ga", 0.3341, 0.6651, 0.9985], ["Ga", 0.3347, 0.1695, 0.0012], ["Ga", 0.5039, 0.4952, 0.9995], ["Ga", 0.6635, 0.8307, 0.0017], ["Ga", 0.4947, 0.9949, 0.9992], ["Ga", 0.6662, 0.331, 0.9983], ["Ga", 0.8277, 0.6684, 0.9967], ["Ga", 0.8336, 0.1618, 0.0006], ["N", 0.164, 0.6635, 0.0133], ["N", 0.3308, 0.0004, 0.0147], ["N", 0.1681, 0.1665, 0.0144], ["N", 0.3382, 0.5008, 0.013], ["N", 0.4949, 0.831, 0.0138], ["N", 0.5031, 0.3295, 0.0148], ["N", 0.6656, 0.6637, 0.0141], ["N", 0.8307, 0.9972, 0.0152], ["N", 0.664, 0.1627, 0.0126], ["N", 0.8334, 0.5019, 0.0112], ["N", 0.9975, 0.8317, 0.013], ["N", 0.0014, 0.3322, 0.0138], ["Ga", 0.1667, 0.6646, 0.0558], ["Ga", 0.3348, 0.0018, 0.0563], ["Ga", 0.1672, 0.167, 0.0556], ["Ga", 0.3349, 0.5004, 0.0547], ["Ga", 0.4992, 0.833, 0.0551], ["Ga", 0.5011, 0.3334, 0.0556], ["Ga", 0.6664, 0.6658, 0.0552], ["Ga", 0.8326, 0.9998, 0.0559], ["Ga", 0.6662, 0.1663, 0.0546], ["Ga", 0.8329, 0.5005, 0.0541], ["Ga", 0.9976, 0.8327, 0.0556], ["Ga", 0.0004, 0.3329, 0.0553], ["N", 0.0, 0.5, 0.069], ["N", 0.1667, 0.8333, 0.069], ["N", 0.0, 0.0, 0.069], ["N", 0.1667, 0.3333, 0.069], ["N", 0.3333, 0.6667, 0.069], ["N", 0.3333, 0.1667, 0.069], ["N", 0.5, 0.5, 0.069], ["N", 0.6667, 0.8333, 0.069], ["N", 0.5, 0.0, 0.069], ["N", 0.6667, 0.3333, 0.069], ["N", 0.8333, 0.6667, 0.069], ["N", 0.8333, 0.1667, 0.069], ["Ga", 0.0, 0.5, 0.1108], ["Ga", 0.1667, 0.8333, 0.1108], ["Ga", 0.0, 0.0, 0.1108], ["Ga", 0.1667, 0.3333, 0.1108], ["Ga", 0.3333, 0.6667, 0.1108], ["Ga", 0.3333, 0.1667, 0.1108], ["Ga", 0.5, 0.5, 0.1108], ["Ga", 0.6667, 0.8333, 0.1108], ["Ga", 0.5, 0.0, 0.1108], ["Ga", 0.6667, 0.3333, 0.1108], ["Ga", 0.8333, 0.6667, 0.1108], ["Ga", 0.8333, 0.1667, 0.1108], ["N", 0.1667, 0.6667, 0.1244], ["N", 0.3333, 1.0, 0.1244], ["N", 0.1667, 0.1667, 0.1244], ["N", 0.3333, 0.5, 0.1244], ["N", 0.5, 0.8333, 0.1244], ["N", 0.5, 0.3333, 0.1244], ["N", 0.6667, 0.6667, 0.1244], ["N", 0.8333, 1.0, 0.1244], ["N", 0.6667, 0.1667, 0.1244], ["N", 0.8333, 0.5, 0.1244], ["N", 0.0, 0.8333, 0.1244], ["N", 1.0, 0.3333, 0.1244], ["Ga", 0.1667, 0.6667, 0.1661], ["Ga", 0.3333, 1.0, 0.1661], ["Ga", 0.1667, 0.1667, 0.1661], ["Ga", 0.3333, 0.5, 0.1661], ["Ga", 0.5, 0.8333, 0.1661], ["Ga", 0.5, 0.3333, 0.1661], ["Ga", 0.6667, 0.6667, 0.1661], ["Ga", 0.8333, 1.0, 0.1661], ["Ga", 0.6667, 0.1667, 0.1661], ["Ga", 0.8333, 0.5, 0.1661], ["Ga", 0.0, 0.8333, 0.1661], ["Ga", 1.0, 0.3333, 0.1661], ["N", 0.0, 0.5, 0.1798], ["N", 0.1667, 0.8333, 0.1798], ["N", 0.0, 0.0, 0.1798], ["N", 0.1667, 0.3333, 0.1798], ["N", 0.3333, 0.6667, 0.1798], ["N", 0.3333, 0.1667, 0.1798], ["N", 0.5, 0.5, 0.1798], ["N", 0.6667, 0.8333, 0.1798], ["N", 0.5, 0.0, 0.1798], ["N", 0.6667, 0.3333, 0.1798], ["N", 0.8333, 0.6667, 0.1798], ["N", 0.8333, 0.1667, 0.1798], ["Ga", 0.0, 0.5, 0.2215], ["Ga", 0.1667, 0.8333, 0.2215], ["Ga", 0.0, 0.0, 0.2215], ["Ga", 0.1667, 0.3333, 0.2215], ["Ga", 0.3333, 0.6667, 0.2215], ["Ga", 0.3333, 0.1667, 0.2215], ["Ga", 0.5, 0.5, 0.2215], ["Ga", 0.6667, 0.8333, 0.2215], ["Ga", 0.5, 0.0, 0.2215], ["Ga", 0.6667, 0.3333, 0.2215], ["Ga", 0.8333, 0.6667, 0.2215], ["Ga", 0.8333, 0.1667, 0.2215], ["N", 0.1667, 0.6667, 0.2352], ["N", 0.3333, 1.0, 0.2352], ["N", 0.1667, 0.1667, 0.2352], ["N", 0.3333, 0.5, 0.2352], ["N", 0.5, 0.8333, 0.2352], ["N", 0.5, 0.3333, 0.2352], ["N", 0.6667, 0.6667, 0.2352], ["N", 0.8333, 1.0, 0.2352], ["N", 0.6667, 0.1667, 0.2352], ["N", 0.8333, 0.5, 0.2352], ["N", 0.0, 0.8333, 0.2352], ["N", 1.0, 0.3333, 0.2352], ["H", 0.3333, 1.0, 0.2569], ["H", 0.1667, 0.1667, 0.2569], ["H", 0.3333, 0.5, 0.2569], ["H", 0.5, 0.8333, 0.2569], ["H", 0.6667, 0.6667, 0.2569], ["H", 0.6667, 0.1667, 0.2569], ["H", 0.8333, 0.5, 0.2569], ["H", 0.0, 0.8333, 0.2569], ["H", 1.0, 0.3333, 0.2569], ["O", 0.0204, 0.1869, 0.6816], ["O", 0.0345, 0.9235, 0.782], ["O", 0.85, 0.4077, 0.7264], ["Ti", 0.955, 0.822, 0.658], ["O", 0.9538, 0.7643, 0.891], ["O", 0.4832, 0.1612, 0.918], ["Ti", 0.0056, 0.3112, 0.6561], ["Ti", 0.214, 0.785, 0.8397], ["O", 0.112, 0.4829, 0.6776], ["Ti", 0.2673, 0.6155, 0.7015], ["O", 0.8317, 0.6686, 0.6325], ["O", 0.1929, 0.3475, 0.9622], ["Ge", 0.3662, 0.0391, 0.9416], ["Ge", 0.2244, 0.4796, 0.8557], ["O", 0.3008, 0.6576, 0.9604], ["O", 0.1201, 0.3931, 0.7713], ["O", 0.9898, 0.5553, 0.7766], ["Ge", 0.1634, 0.5708, 0.9377], ["Ti", 0.5433, 0.544, 0.8867], ["Ti", 0.0291, 0.4622, 0.7503], ["O", 0.3007, 0.2659, 0.6929], ["O", 0.5061, 0.4684, 0.8017], ["O", 0.2505, 0.4433, 0.713], ["Ge", 0.7283, 0.7635, 0.9407], ["O", 0.6316, 0.8411, 0.7434], ["Ti", 0.6715, 0.4937, 0.7855], ["O", 0.4298, 0.9549, 0.9625], ["O", 0.0861, 0.1713, 0.9133], ["O", 0.8425, 0.1433, 0.6342], ["O", 0.1912, 0.9315, 0.9315], ["O", 0.2105, 0.239, 0.7892], ["Ti", 0.9236, 0.0776, 0.9344], ["O", 0.18, 0.7243, 0.6863], ["Ge", 0.5511, 0.8126, 0.7777], ["O", 0.363, 0.1775, 0.962], ["O", 0.5947, 0.6462, 0.918], ["O", 0.1817, 0.462, 0.9128], ["O", 0.9807, 0.4613, 0.6335], ["O", 0.1793, 0.8854, 0.7417], ["O", 0.4113, 0.4222, 0.7465], ["O", 0.555, 0.5668, 0.6411], ["O", 0.8483, 0.1735, 0.9614], ["O", 0.386, 0.9301, 0.8266], ["O", 0.7976, 0.0391, 0.8552], ["O", 0.9309, 0.113, 0.8038], ["Ti", 0.8361, 0.3178, 0.94], ["Ti", 0.1837, 0.0858, 0.7697], ["Ge", 0.7427, 0.3942, 0.8802], ["O", 0.6481, 0.1042, 0.7291], ["O", 0.6682, 0.4759, 0.7481], ["O", 0.851, 0.1901, 0.9107], ["Ti", 0.022, 0.7606, 0.771], ["O", 0.9622, 0.3818, 0.8166], ["Ge", 0.2803, 0.1142, 0.6744], ["O", 0.609, 0.4123, 0.8966], ["O", 0.3792, 0.3616, 0.9158], ["O", 0.1281, 0.6674, 0.9141], ["O", 0.2832, 0.6683, 0.6362], ["O", 0.6835, 0.6464, 0.8629], ["O", 0.1241, 0.9453, 0.6822], ["O", 0.8281, 0.7029, 0.9584], ["Ge", 0.8018, 0.2369, 0.7145], ["Ti", 0.51, 0.3322, 0.9352], ["O", 0.1726, 0.6061, 0.7338], ["O", 0.0609, 0.3236, 0.8612], ["Ti", 0.8975, 0.5021, 0.8147], ["O", 0.1896, 0.7958, 0.7926], ["O", 0.4171, 0.6402, 0.7796], ["O", 0.8678, 0.5778, 0.68], ["O", 0.9751, 0.9545, 0.6356], ["Ge", 0.6877, 0.0473, 0.6558], ["O", 0.3955, 0.8295, 0.7133], ["Ti", 0.1152, 0.2471, 0.7136], ["O", 0.0182, 0.6969, 0.8342], ["Ti", 0.2492, 0.8893, 0.7081], ["O", 0.6429, 0.8524, 0.6371], ["O", 0.3504, 0.0909, 0.7786], ["O", 0.651, 0.9297, 0.6857], ["O", 0.3814, 0.0636, 0.6948], ["O", 0.5426, 0.0358, 0.6391], ["O", 0.5419, 0.4558, 0.9634], ["Ge", 0.1228, 0.8139, 0.9029], ["O", 0.1366, 0.3217, 0.6342], ["O", 0.2437, 0.4331, 0.8202], ["O", 0.3144, 0.1584, 0.6393], ["O", 0.7714, 0.7566, 0.6765], ["O", 0.8387, 0.6478, 0.7937], ["Ti", 0.0651, 0.2974, 0.8052], ["O", 0.7872, 0.2176, 0.6775], ["Ti", 0.3579, 0.4523, 0.7848], ["Ti", 0.7944, 0.5445, 0.7183], ["O", 0.3804, 0.5131, 0.8705], ["O", 0.9591, 0.2638, 0.7302], ["O", 0.7231, 0.3787, 0.8013], ["O", 0.4655, 0.6344, 0.69], ["O", 0.6441, 0.8208, 0.9637], ["O", 0.6897, 0.3188, 0.9582], ["O", 0.9894, 0.0275, 0.9638], ["Ti", 0.1191, 0.6295, 0.6513], ["O", 0.1256, 0.1208, 0.7352], ["O", 0.0017, 0.4723, 0.9588], ["O", 0.2231, 0.6345, 0.8514], ["O", 0.6654, 0.3755, 0.6372], ["O", 0.8227, 0.9091, 0.9182], ["O", 0.0961, 0.7771, 0.6362], ["Ti", 0.43, 0.4433, 0.7093], ["O", 0.8536, 0.4259, 0.9092], ["O", 0.8096, 0.5117, 0.8521], ["O", 0.2241, 0.8786, 0.8724], ["O", 0.4845, 0.9264, 0.7715], ["O", 0.9217, 0.6953, 0.7359], ["O", 0.9014, 0.8736, 0.8364], ["Ge", 0.3589, 0.9466, 0.7906], ["Ti", 0.7081, 0.5242, 0.6579], ["Ge", 0.5752, 0.9263, 0.72], ["O", 0.735, 0.2483, 0.8642], ["Ge", 0.8225, 0.965, 0.8241], ["O", 0.6681, 0.8525, 0.8056], ["Ti", 0.8752, 0.7198, 0.8556], ["Ge", 0.6063, 0.7243, 0.6644], ["O", 0.6066, 0.4792, 0.6948], ["Ti", 0.8708, 0.2056, 0.8721], ["Ge", 0.2147, 0.3309, 0.9264]]}, "structure_after_r2scan": {"lattice_angstrom": [[9.567, 5.524, 0.0], [-9.567, 5.524, 0.0], [0.0, 0.0, 46.9]], "sites_fractional": [["Ga", 0.9969, 0.4967, 0.5956], ["Ga", 0.1609, 0.8312, 0.5983], ["Ga", 0.9978, 0.999, 0.5977], ["Ga", 0.1686, 0.3353, 0.5966], ["Ga", 0.3322, 0.6718, 0.5976], ["Ga", 0.3313, 0.1673, 0.6003], ["Ga", 0.5079, 0.5085, 0.6016], ["Ga", 0.6634, 0.8333, 0.5983], ["Ga", 0.5075, 0.0069, 0.601], ["Ga", 0.6682, 0.3384, 0.5994], ["Ga", 0.8361, 0.6697, 0.5947], ["Ga", 0.8353, 0.1681, 0.5965], ["N", 0.1637, 0.6669, 0.5834], ["N", 0.3348, 0.0002, 0.5873], ["N", 0.1658, 0.1659, 0.5848], ["N", 0.3394, 0.5053, 0.5862], ["N", 0.4993, 0.8388, 0.5848], ["N", 0.4985, 0.3368, 0.5867], ["N", 0.6667, 0.6696, 0.5841], ["N", 0.8312, 0.999, 0.5845], ["N", 0.6694, 0.1728, 0.5849], ["N", 0.8325, 0.5001, 0.5833], ["N", 0.0019, 0.8373, 0.5828], ["N", 0.0009, 0.3323, 0.5829], ["Ga", 0.1664, 0.6671, 0.5424], ["Ga", 0.3341, 0.0, 0.5442], ["Ga", 0.1667, 0.1661, 0.5431], ["Ga", 0.3354, 0.5013, 0.5436], ["Ga", 0.5, 0.8349, 0.5433], ["Ga", 0.4998, 0.3343, 0.5441], ["Ga", 0.6656, 0.6668, 0.5428], ["Ga", 0.833, 0.9993, 0.5429], ["Ga", 0.6665, 0.1676, 0.5432], ["Ga", 0.8327, 0.4992, 0.5423], ["Ga", 0.0009, 0.8342, 0.5421], ["Ga", 1.0, 0.333, 0.542], ["N", 0.0, 0.5, 0.5292], ["N", 0.1667, 0.8333, 0.5292], ["N", 0.0, 0.0, 0.5292], ["N", 0.1667, 0.3333, 0.5292], ["N", 0.3333, 0.6667, 0.5292], ["N", 0.3333, 0.1667, 0.5292], ["N", 0.5, 0.5, 0.5292], ["N", 0.6667, 0.8333, 0.5292], ["N", 0.5, 0.0, 0.5292], ["N", 0.6667, 0.3333, 0.5292], ["N", 0.8333, 0.6667, 0.5292], ["N", 0.8333, 0.1667, 0.5292], ["Ga", 0.0, 0.5, 0.4875], ["Ga", 0.1667, 0.8333, 0.4875], ["Ga", 0.0, 0.0, 0.4875], ["Ga", 0.1667, 0.3333, 0.4875], ["Ga", 0.3333, 0.6667, 0.4875], ["Ga", 0.3333, 0.1667, 0.4875], ["Ga", 0.5, 0.5, 0.4875], ["Ga", 0.6667, 0.8333, 0.4875], ["Ga", 0.5, 0.0, 0.4875], ["Ga", 0.6667, 0.3333, 0.4875], ["Ga", 0.8333, 0.6667, 0.4875], ["Ga", 0.8333, 0.1667, 0.4875], ["N", 0.1667, 0.6667, 0.4738], ["N", 0.3333, 1.0, 0.4738], ["N", 0.1667, 0.1667, 0.4738], ["N", 0.3333, 0.5, 0.4738], ["N", 0.5, 0.8333, 0.4738], ["N", 0.5, 0.3333, 0.4738], ["N", 0.6667, 0.6667, 0.4738], ["N", 0.8333, 1.0, 0.4738], ["N", 0.6667, 0.1667, 0.4738], ["N", 0.8333, 0.5, 0.4738], ["N", 0.0, 0.8333, 0.4738], ["N", 1.0, 0.3333, 0.4738], ["Ga", 0.1667, 0.6667, 0.4321], ["Ga", 0.3333, 1.0, 0.4321], ["Ga", 0.1667, 0.1667, 0.4321], ["Ga", 0.3333, 0.5, 0.4321], ["Ga", 0.5, 0.8333, 0.4321], ["Ga", 0.5, 0.3333, 0.4321], ["Ga", 0.6667, 0.6667, 0.4321], ["Ga", 0.8333, 1.0, 0.4321], ["Ga", 0.6667, 0.1667, 0.4321], ["Ga", 0.8333, 0.5, 0.4321], ["Ga", 0.0, 0.8333, 0.4321], ["Ga", 1.0, 0.3333, 0.4321], ["N", 0.0, 0.5, 0.4185], ["N", 0.1667, 0.8333, 0.4185], ["N", 0.0, 0.0, 0.4185], ["N", 0.1667, 0.3333, 0.4185], ["N", 0.3333, 0.6667, 0.4185], ["N", 0.3333, 0.1667, 0.4185], ["N", 0.5, 0.5, 0.4185], ["N", 0.6667, 0.8333, 0.4185], ["N", 0.5, 0.0, 0.4185], ["N", 0.6667, 0.3333, 0.4185], ["N", 0.8333, 0.6667, 0.4185], ["N", 0.8333, 0.1667, 0.4185], ["Ga", 0.0, 0.5, 0.3767], ["Ga", 0.1667, 0.8333, 0.3767], ["Ga", 0.0, 0.0, 0.3767], ["Ga", 0.1667, 0.3333, 0.3767], ["Ga", 0.3333, 0.6667, 0.3767], ["Ga", 0.3333, 0.1667, 0.3767], ["Ga", 0.5, 0.5, 0.3767], ["Ga", 0.6667, 0.8333, 0.3767], ["Ga", 0.5, 0.0, 0.3767], ["Ga", 0.6667, 0.3333, 0.3767], ["Ga", 0.8333, 0.6667, 0.3767], ["Ga", 0.8333, 0.1667, 0.3767], ["N", 0.1667, 0.6667, 0.3631], ["N", 0.3333, 1.0, 0.3631], ["N", 0.1667, 0.1667, 0.3631], ["N", 0.3333, 0.5, 0.3631], ["N", 0.5, 0.8333, 0.3631], ["N", 0.5, 0.3333, 0.3631], ["N", 0.6667, 0.6667, 0.3631], ["N", 0.8333, 1.0, 0.3631], ["N", 0.6667, 0.1667, 0.3631], ["N", 0.8333, 0.5, 0.3631], ["N", 0.0, 0.8333, 0.3631], ["N", 1.0, 0.3333, 0.3631], ["H", 0.3333, 1.0, 0.3413], ["H", 0.1667, 0.1667, 0.3413], ["H", 0.3333, 0.5, 0.3413], ["H", 0.5, 0.8333, 0.3413], ["H", 0.6667, 0.6667, 0.3413], ["H", 0.6667, 0.1667, 0.3413], ["H", 0.8333, 0.5, 0.3413], ["H", 0.0, 0.8333, 0.3413], ["H", 1.0, 0.3333, 0.3413], ["Ga", 0.9997, 0.4946, 0.9997], ["Ga", 0.1663, 0.8319, 0.0061], ["Ga", 0.9998, 0.0018, 0.0008], ["Ga", 0.1701, 0.3317, 0.9999], ["Ga", 0.3348, 0.665, 0.998], ["Ga", 0.3365, 0.1689, 0.0009], ["Ga", 0.5052, 0.4952, 0.9993], ["Ga", 0.6632, 0.8287, 0.0014], ["Ga", 0.4979, 0.9957, 0.9993], ["Ga", 0.6663, 0.3304, 0.9987], ["Ga", 0.829, 0.6682, 0.9969], ["Ga", 0.8335, 0.1613, 0.0006], ["N", 0.1648, 0.663, 0.0133], ["N", 0.3321, 0.9992, 0.0143], ["N", 0.1697, 0.1664, 0.0142], ["N", 0.3385, 0.5006, 0.0127], ["N", 0.4957, 0.8303, 0.0138], ["N", 0.5035, 0.3295, 0.0149], ["N", 0.6666, 0.6628, 0.0143], ["N", 0.8308, 0.996, 0.0148], ["N", 0.6657, 0.1631, 0.0131], ["N", 0.8348, 0.5018, 0.0114], ["N", 0.9985, 0.8319, 0.013], ["N", 0.0019, 0.3311, 0.0138], ["Ga", 0.1667, 0.6646, 0.0556], ["Ga", 0.3348, 0.0016, 0.056], ["Ga", 0.1674, 0.1672, 0.0554], ["Ga", 0.335, 0.5005, 0.0545], ["Ga", 0.4992, 0.8329, 0.055], ["Ga", 0.5011, 0.3335, 0.0556], ["Ga", 0.6665, 0.6657, 0.0552], ["Ga", 0.8324, 0.9996, 0.0557], ["Ga", 0.6664, 0.1664, 0.0547], ["Ga", 0.833, 0.5006, 0.0541], ["Ga", 0.9977, 0.8328, 0.0554], ["Ga", 0.0004, 0.3327, 0.0552], ["N", 0.0, 0.5, 0.069], ["N", 0.1667, 0.8333, 0.069], ["N", 0.0, 0.0, 0.069], ["N", 0.1667, 0.3333, 0.069], ["N", 0.3333, 0.6667, 0.069], ["N", 0.3333, 0.1667, 0.069], ["N", 0.5, 0.5, 0.069], ["N", 0.6667, 0.8333, 0.069], ["N", 0.5, 0.0, 0.069], ["N", 0.6667, 0.3333, 0.069], ["N", 0.8333, 0.6667, 0.069], ["N", 0.8333, 0.1667, 0.069], ["Ga", 0.0, 0.5, 0.1108], ["Ga", 0.1667, 0.8333, 0.1108], ["Ga", 0.0, 0.0, 0.1108], ["Ga", 0.1667, 0.3333, 0.1108], ["Ga", 0.3333, 0.6667, 0.1108], ["Ga", 0.3333, 0.1667, 0.1108], ["Ga", 0.5, 0.5, 0.1108], ["Ga", 0.6667, 0.8333, 0.1108], ["Ga", 0.5, 0.0, 0.1108], ["Ga", 0.6667, 0.3333, 0.1108], ["Ga", 0.8333, 0.6667, 0.1108], ["Ga", 0.8333, 0.1667, 0.1108], ["N", 0.1667, 0.6667, 0.1244], ["N", 0.3333, 1.0, 0.1244], ["N", 0.1667, 0.1667, 0.1244], ["N", 0.3333, 0.5, 0.1244], ["N", 0.5, 0.8333, 0.1244], ["N", 0.5, 0.3333, 0.1244], ["N", 0.6667, 0.6667, 0.1244], ["N", 0.8333, 1.0, 0.1244], ["N", 0.6667, 0.1667, 0.1244], ["N", 0.8333, 0.5, 0.1244], ["N", 0.0, 0.8333, 0.1244], ["N", 1.0, 0.3333, 0.1244], ["Ga", 0.1667, 0.6667, 0.1661], ["Ga", 0.3333, 1.0, 0.1661], ["Ga", 0.1667, 0.1667, 0.1661], ["Ga", 0.3333, 0.5, 0.1661], ["Ga", 0.5, 0.8333, 0.1661], ["Ga", 0.5, 0.3333, 0.1661], ["Ga", 0.6667, 0.6667, 0.1661], ["Ga", 0.8333, 1.0, 0.1661], ["Ga", 0.6667, 0.1667, 0.1661], ["Ga", 0.8333, 0.5, 0.1661], ["Ga", 0.0, 0.8333, 0.1661], ["Ga", 1.0, 0.3333, 0.1661], ["N", 0.0, 0.5, 0.1798], ["N", 0.1667, 0.8333, 0.1798], ["N", 0.0, 0.0, 0.1798], ["N", 0.1667, 0.3333, 0.1798], ["N", 0.3333, 0.6667, 0.1798], ["N", 0.3333, 0.1667, 0.1798], ["N", 0.5, 0.5, 0.1798], ["N", 0.6667, 0.8333, 0.1798], ["N", 0.5, 0.0, 0.1798], ["N", 0.6667, 0.3333, 0.1798], ["N", 0.8333, 0.6667, 0.1798], ["N", 0.8333, 0.1667, 0.1798], ["Ga", 0.0, 0.5, 0.2215], ["Ga", 0.1667, 0.8333, 0.2215], ["Ga", 0.0, 0.0, 0.2215], ["Ga", 0.1667, 0.3333, 0.2215], ["Ga", 0.3333, 0.6667, 0.2215], ["Ga", 0.3333, 0.1667, 0.2215], ["Ga", 0.5, 0.5, 0.2215], ["Ga", 0.6667, 0.8333, 0.2215], ["Ga", 0.5, 0.0, 0.2215], ["Ga", 0.6667, 0.3333, 0.2215], ["Ga", 0.8333, 0.6667, 0.2215], ["Ga", 0.8333, 0.1667, 0.2215], ["N", 0.1667, 0.6667, 0.2352], ["N", 0.3333, 1.0, 0.2352], ["N", 0.1667, 0.1667, 0.2352], ["N", 0.3333, 0.5, 0.2352], ["N", 0.5, 0.8333, 0.2352], ["N", 0.5, 0.3333, 0.2352], ["N", 0.6667, 0.6667, 0.2352], ["N", 0.8333, 1.0, 0.2352], ["N", 0.6667, 0.1667, 0.2352], ["N", 0.8333, 0.5, 0.2352], ["N", 0.0, 0.8333, 0.2352], ["N", 1.0, 0.3333, 0.2352], ["H", 0.3333, 1.0, 0.2569], ["H", 0.1667, 0.1667, 0.2569], ["H", 0.3333, 0.5, 0.2569], ["H", 0.5, 0.8333, 0.2569], ["H", 0.6667, 0.6667, 0.2569], ["H", 0.6667, 0.1667, 0.2569], ["H", 0.8333, 0.5, 0.2569], ["H", 0.0, 0.8333, 0.2569], ["H", 1.0, 0.3333, 0.2569], ["O", 0.0299, 0.2128, 0.685], ["O", 0.0808, 0.9473, 0.7828], ["O", 0.855, 0.4395, 0.7317], ["Ti", 0.9598, 0.8258, 0.659], ["O", 0.9715, 0.7798, 0.8884], ["O", 0.4921, 0.1681, 0.9174], ["Ti", 0.0232, 0.3315, 0.6576], ["Ti", 0.2425, 0.8036, 0.8427], ["O", 0.1346, 0.5042, 0.6789], ["Ti", 0.2857, 0.6321, 0.7038], ["O", 0.8375, 0.6722, 0.6333], ["O", 0.1867, 0.3455, 0.9617], ["Ge", 0.38, 0.0439, 0.9414], ["Ge", 0.2444, 0.493, 0.8555], ["O", 0.2985, 0.6618, 0.9601], ["O", 0.1514, 0.4206, 0.7707], ["O", 0.0085, 0.6053, 0.7773], ["Ge", 0.1623, 0.5697, 0.9373], ["Ti", 0.568, 0.5572, 0.883], ["Ti", 0.0462, 0.4879, 0.7556], ["O", 0.3082, 0.2792, 0.6932], ["O", 0.5171, 0.481, 0.8035], ["O", 0.2714, 0.4647, 0.7163], ["Ge", 0.7303, 0.7617, 0.9406], ["O", 0.6643, 0.8746, 0.7422], ["Ti", 0.6893, 0.5323, 0.7871], ["O", 0.4531, 0.9671, 0.9617], ["O", 0.0841, 0.1725, 0.912], ["O", 0.8507, 0.1687, 0.6365], ["O", 0.2025, 0.9282, 0.9335], ["O", 0.2316, 0.2606, 0.7907], ["Ti", 0.9245, 0.0793, 0.9345], ["O", 0.2085, 0.7472, 0.6864], ["Ge", 0.5847, 0.8349, 0.7767], ["O", 0.3726, 0.1789, 0.9621], ["O", 0.6082, 0.6401, 0.9167], ["O", 0.1854, 0.4634, 0.9122], ["O", 0.9988, 0.4786, 0.6348], ["O", 0.2327, 0.9387, 0.7411], ["O", 0.428, 0.416, 0.7472], ["O", 0.5598, 0.5539, 0.6416], ["O", 0.8451, 0.1698, 0.9614], ["O", 0.4118, 0.9552, 0.8298], ["O", 0.8102, 0.0476, 0.8553], ["O", 0.9507, 0.1367, 0.8044], ["Ti", 0.8354, 0.317, 0.9405], ["Ti", 0.2218, 0.118, 0.7709], ["Ge", 0.7572, 0.4041, 0.8794], ["O", 0.6627, 0.1348, 0.7307], ["O", 0.7099, 0.5807, 0.7491], ["O", 0.8591, 0.1989, 0.9105], ["Ti", 0.0958, 0.8063, 0.7668], ["O", 0.9785, 0.4054, 0.8093], ["Ge", 0.2852, 0.1301, 0.6738], ["O", 0.6124, 0.4138, 0.8925], ["O", 0.375, 0.3507, 0.9168], ["O", 0.1157, 0.6604, 0.9143], ["O", 0.2988, 0.684, 0.6356], ["O", 0.7063, 0.6667, 0.8603], ["O", 0.1377, 0.9595, 0.6822], ["O", 0.8326, 0.7052, 0.9586], ["Ge", 0.8146, 0.2755, 0.7175], ["Ti", 0.5133, 0.3372, 0.9344], ["O", 0.1799, 0.6238, 0.7349], ["O", 0.0741, 0.3372, 0.8557], ["Ti", 0.907, 0.5266, 0.8141], ["O", 0.2409, 0.8183, 0.7896], ["O", 0.4517, 0.6612, 0.776], ["O", 0.8851, 0.6012, 0.6809], ["O", 0.9788, 0.9577, 0.6363], ["Ge", 0.701, 0.1012, 0.6594], ["O", 0.4208, 0.8555, 0.7151], ["Ti", 0.1266, 0.2719, 0.7173], ["O", 0.0543, 0.7236, 0.8335], ["Ti", 0.2829, 0.9164, 0.7062], ["O", 0.629, 0.8351, 0.6366], ["O", 0.3856, 0.1201, 0.7823], ["O", 0.6783, 0.9778, 0.6858], ["O", 0.4022, 0.0859, 0.691], ["O", 0.5529, 0.0546, 0.6394], ["O", 0.5441, 0.4584, 0.9633], ["Ge", 0.1303, 0.8174, 0.9037], ["O", 0.1476, 0.3321, 0.6352], ["O", 0.2668, 0.4653, 0.8189], ["O", 0.3183, 0.1734, 0.6388], ["O", 0.7749, 0.7611, 0.6769], ["O", 0.8326, 0.6625, 0.807], ["Ti", 0.0827, 0.321, 0.8064], ["O", 0.802, 0.2658, 0.6799], ["Ti", 0.3763, 0.4714, 0.7848], ["Ti", 0.8251, 0.5907, 0.7206], ["O", 0.3912, 0.5051, 0.8706], ["O", 0.9723, 0.2995, 0.7323], ["O", 0.743, 0.408, 0.7958], ["O", 0.4768, 0.6454, 0.6897], ["O", 0.636, 0.8061, 0.9636], ["O", 0.691, 0.3174, 0.9593], ["O", 0.9924, 0.0287, 0.9635], ["Ti", 0.1399, 0.6472, 0.652], ["O", 0.1402, 0.1454, 0.7377], ["O", 0.0023, 0.4693, 0.959], ["O", 0.2508, 0.652, 0.8548], ["O", 0.6817, 0.3775, 0.6379], ["O", 0.8196, 0.911, 0.9187], ["O", 0.1054, 0.7865, 0.6367], ["Ti", 0.4458, 0.4509, 0.7106], ["O", 0.8497, 0.4292, 0.9108], ["O", 0.8416, 0.5267, 0.8527], ["O", 0.2504, 0.8891, 0.8759], ["O", 0.5288, 0.9587, 0.7751], ["O", 0.9771, 0.7364, 0.7334], ["O", 0.9399, 0.909, 0.8372], ["Ge", 0.4015, 0.9782, 0.7935], ["Ti", 0.7198, 0.5242, 0.6592], ["Ge", 0.6033, 0.9598, 0.7202], ["O", 0.7592, 0.2634, 0.8628], ["Ge", 0.8476, 0.9844, 0.824], ["O", 0.7008, 0.864, 0.8043], ["Ti", 0.8999, 0.7407, 0.8515], ["Ge", 0.6081, 0.7143, 0.6624], ["O", 0.6181, 0.4825, 0.6956], ["Ti", 0.8875, 0.2145, 0.8721], ["Ge", 0.2139, 0.3295, 0.9261]]}, "definitions": "The barrier for holes is the channel's valence edge less the insulator's, and that for electrons is the insulator's conduction edge less the channel's. By our own rule, the glass's valence edge passes over one filled level for every 20 anions, which in oxides usually puts it 0.2 to 0.7 eV under the highest, and with nitrogen can put it further. Its conduction edge passes over up to as many empty levels that are spread over fewer than ten atoms.", "run_times": ["r²SCAN and HSE06 on the channel's crystal (4 atoms): 11 s on 16 vCPUs (Intel Xeon).", "melt, quench and vibrations of the glass with PET-MAD, 6 runs (105 atoms): 1,888 to 2,292 s each on 4 vCPUs (AMD EPYC).", "r²SCAN relaxation of the glass in the DFT code, 6 runs (105 atoms): 163 to 594 s each on 16 vCPUs (AMD EPYC, Intel Xeon).", "levels of the glass in the DFT code, once with HSE06 and twice with dielectric-dependent PBE0, 6 runs (105 atoms): 386 to 1,176 s each on 16 vCPUs (AMD EPYC, Intel Xeon).", "melt and quench of the insulator on the channel with PET-MAD, 10 runs (291 atoms): 1,417 to 1,939 s each on 16 vCPUs (AMD EPYC).", "r²SCAN relaxation of the stack in the DFT code, 10 runs (381 atoms): 364 to 1,526 s each on 16 vCPUs (AMD EPYC, Intel Xeon)."]}